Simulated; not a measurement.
{"formula": "Fe6AlSi", "space_group": "Cmmm", "property": "Bader charges", "method": {"name": "r²SCAN, with Bader's analysis of the density", "program": "our DFT code", "known_error": "In our tests on over 100 crystals, our DFT code's and VASP's mean charges of an element differed by 0.01 e in the median, and by about 0.3 e at most, in perchlorates, where our DFT code's match a calculation with all the electrons."}, "notes": ["Sites are numbered by element in the order of the structure's list, and are given only where an element's atoms differ by 0.05 e or more.", "A Bader charge is not an oxidation state: in a salt it's usually smaller, and in an alloy it also counts how the atoms share the space.", "Our own script averages the atoms' charges, and gives any maximum of the density on a bond between two like atoms of a non-metal or metalloid to those atoms.", "Electrons between the atoms, as in an electride, count as an atom's unless the density has a maximum there.", "The remaining notes are on the crystal's structure and ground state.", "r²SCAN puts the magnetic metals Cr, Fe and Co too low in energy beside many of their compounds, so one that has been made can seem unstable, most of all where that element is among its competing phases.", "r²SCAN can give a metal moments that are too large, or that the real one lacks, and can choose the wrong order."], "structure": {"cell": {"a": 7.231, "b": 10.235, "c": 10.226}, "sites": [["Fe", "2a", 0, 0, 0], ["Fe", "2b", 0.5, 0, 0], ["Fe", "2c", 0.5, 0, 0.5], ["Fe", "2d", 0, 0, 0.5], ["Fe", "8n", 0, 0.2502, 0.2531], ["Fe", "16r", 0.2467, 0.3753, 0.1266], ["Fe", "16r", 0.2473, 0.3748, 0.3765], ["Al", "4i", 0, 0.2471, 0], ["Al", "4k", 0, 0, 0.2495], ["Si", "4j", 0, 0.2469, 0.5], ["Si", "4l", 0, 0.5, 0.2497]], "relaxed_in": "r²SCAN", "starting_structure": "a calculated one from the Alexandria database"}, "values": {"mean_charges_e": {"Fe": -0.18, "Al": 1.45, "Si": -0.37}, "charges_of_unlike_sites_e": {"Fe1": -0.54, "Fe2": -0.17, "Fe3": 0.11, "Fe4": -0.18, "Fe5": -0.17, "Fe6": -0.33, "Fe7": -0.03}, "mean_basin_volumes_Å3": {"Fe": 12.3, "Al": 7.3, "Si": 13.8}}, "ground_state": {"method": "r²SCAN", "program": "our DFT code", "energy_above_hull_meV_per_atom": 11, "magnetic_order": "ferromagnetic"}, "run_times": {"this_property": ["Our DFT code, r²SCAN single point with Bader charges (32 atoms, 256 k-points, spin-polarised): 4.3 min on 16 vCPUs (Intel Xeon)."]}}